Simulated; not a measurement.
{"formula": "MgB9N", "space_group": "R-3m", "property": "point defect", "of": {"defect": "S on N's site"}, "method": {"name": "r²SCAN supercell at one k-point, searched from several starting structures in PBEsol, corrected for its size, and set against HSE06's band edges", "program": "VASP 6.6.1, with our DFT code for the band edges and the permittivity, and pydefect 0.10.1 for the correction", "known_error": "Twenty donors' levels were 0.15 eV from measured ones on average, but the seven deeper than 0.1 eV were 0.4 off and the worst 1.4; formation energies were 0.5 eV off for Schottky and Frenkel pairs, nearly all in halides, and a like calculation of neutral oxygen vacancies was 0.8 eV off."}, "notes": ["Charges from +1 to −1 were calculated, in a supercell of 88 atoms whose images lie 9.2 Å apart. There, at one mean-value k-point, away from Γ, VASP relaxed eight defect structures with PBEsol, and then, with r²SCAN, the best at each charge that the defect held. A relaxation stops, often at its first step in the second functional, once it is predicted to gain under 4 meV more in the first or 8 meV in the second, and that gain is counted. One that runs out of steps may have up to 50 meV left. The size correction (after Kumagai and Oba) uses a static permittivity of 9.3 to 17.5 by axis.", "A DX centre isn't ruled out, since the search has missed that deep state of charge −1 in other such donors. Only the nearest neighbours are listed, so longer bonds may be left out.", "The remaining notes are on the crystal's structure and ground state.", "The gap in r²SCAN is typically 20 to 30% too narrow, by our tests."], "caution": "Some of these results are doubtful; see the notes after them.", "values": {"host_band_gap_eV": 2.37, "stable_charges": [1, 0], "transition_levels": [{"charges": "+1/0", "above_valence_band_eV": 2.34, "below_conduction_band_eV": 0.03, "kind": "shallow donor"}], "formation_energy_with_fermi_level_at_valence_band_top_eV": {"+1": -0.26, "0": 2.08}, "formation_energy_with_fermi_level_in_mid_gap_eV": 0.93, "growth_for_these_energies": {"favours_the_defect": "most", "chemical_potentials_from_elements_at_0_K_eV": {"S": -2.13, "N": -3.47}, "in_equilibrium_with": ["solid Mg₂B₂₅ (structure by analogy)", "solid B₆S from our own calculations", "solid MgS from the Materials Project"]}}, "structure": {"cell": {"a": 5.478, "c": 19.987}, "sites": [["Mg", "6c", 0, 0, 0.1959], ["B", "18h", 0.1059, 0.8941, 0.5362], ["B", "18h", 0.1078, 0.8922, 0.0676], ["B", "18h", 0.1562, 0.8438, 0.6827], ["N", "6c", 0, 0, 0.3004]], "relaxed_in": "r²SCAN", "starting_structure": "a measured one from the Crystallography Open Database"}, "ground_state": {"method": "r²SCAN", "program": "our DFT code", "energy_above_hull_meV_per_atom": 0, "magnetic_order": "none"}, "notes_on_the_results": {"notes": ["Aligned by the mean electrostatic potential, HSE06's valence-band top lies 0.42 eV below r²SCAN's, and its conduction-band bottom 0.06 eV above r²SCAN's, whose gap is 1.89 eV with the supercell's settings. Unless it is said below, a deep level stays put while those edges move, so its depth changes by that edge's shift.", "The level (+1/0) is shallow: no deeper state of its electron was found by a search that began in PBEsol, and a hydrogen-like model with a calculated band mass of 0.43 free-electron masses binds it by roughly 0.029 eV.", "At a charge of +1, it has 3 B at 1.78 Å, where N had 3 B at 1.52 Å.", "With the Fermi level at the valence-band top, the formation energy is 5.28 eV at a charge of −1. By these runs that charge is never stable, and in a larger cell the defect may not keep it.", "N₂ is taken as no richer than at 1000 K and 1 bar, and all else is at 0 K. With the Fermi level less than 0.26 eV above the valence-band top its energy is below zero, so it would form until it had pushed the Fermi level back."]}, "run_times": {"this_property": ["Our DFT code, r²SCAN single point (22 atoms, 108 k-points): 7 s on 4 vCPUs (Intel Xeon 6975P-C).", "Our DFT code, HSE06 single point with band energies (22 atoms, 108 k-points, bands at 3 k-points): 1.8 min on 16 vCPUs (Intel Xeon).", "Our DFT code, r²SCAN single point with band energies (22 atoms, 128 k-points, bands at 4 k-points): 5 s on 4 vCPUs (Intel Xeon 6975P-C).", "Our DFT code, r²SCAN DFPT Γ-point phonons, permittivity and Born charges with their ground state (22 atoms, 108 k-points, 108-point k-mesh for the density and further k-points of its own for the field's response): 21 s on 16 vCPUs (AMD EPYC).", "pydefect, finite-size charge corrections, 7 runs: 2 to 3 s each on 4 vCPUs (AMD EPYC), summing to 15 s.", "Its runs, timed or not, include those on the perfect crystal, and any on an element, but not those behind its hull of competing phases."]}}